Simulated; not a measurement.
{"formula": "Al2O3", "space_group": "R-3c", "property": "point defect", "of": {"defect": "Mo on Al's site"}, "method": {"name": "HSE06 supercell at one k-point, with the atoms relaxed from where r²SCAN left them after a search in PBEsol, and corrected for its size, with r²SCAN's changes of energy in a larger supercell of 190 atoms", "program": "VASP 6.6.1, with our DFT code for the band gap and the permittivities, and pydefect 0.10.1 for the correction", "known_error": "Twelve levels of V to Ni in five semiconductors, none an oxide or halide, lay 0.2 eV too near the valence band on average and up to 0.75; those tests had no larger supercell, no relaxation in the hybrid and no 4d or 5d guest. This method failed a later check on impurities of many sorts, though it would have passed without the cases in Ge. It missed 11 of 52 measured levels, and we allowed at most a fifth. With each missed one put at a band edge, it was off by 17% of the gap on average, and a guess of mid-gap by 24%. That leaves out 54 more, which it hadn't settled or hadn't been run for. Of the 33 in hosts other than Ge it missed 2, and was off by 9%, against that guess's 24%."}, "notes": ["Charges from +3 to −3 were calculated, in a supercell of 80 atoms whose images lie 9.5 Å apart. There, at one mean-value k-point, away from Γ, VASP relaxed 34 defect structures with PBEsol, and then, with r²SCAN, the best at each charge that the defect held. A relaxation stops, often at its first step in the second functional, once it is predicted to gain under 4 meV more in the first or 8 meV in the second, and that gain is counted. One that runs out of steps may have up to 50 meV left. The size correction (after Kumagai and Oba) uses a static permittivity of 9.3 to 11.3 by axis.", "Each charge's spin was chosen at a k-point that splits degenerate levels, and in PBEsol unless another came close there, so a higher one may be the true one. Only the nearest neighbours are listed, so longer bonds may be left out.", "The remaining notes are on the crystal's structure and ground state.", "The gap in r²SCAN is typically 20 to 30% too narrow, by our tests."], "caution": "Some of these results are doubtful; see the notes after them.", "values": {"host_band_gap_eV": 8.09, "stable_charges": [3, 2, 1, 0, -1, -2], "transition_levels": [{"charges": "+3/+2", "above_valence_band_eV": 1.43, "below_conduction_band_eV": 6.66}, {"charges": "+2/+1", "above_valence_band_eV": 2.25, "below_conduction_band_eV": 5.84}, {"charges": "+1/0", "above_valence_band_eV": 3.43, "below_conduction_band_eV": 4.66}, {"charges": "0/-1", "above_valence_band_eV": 6.7, "below_conduction_band_eV": 1.39}, {"charges": "-1/-2", "above_valence_band_eV": 7.85, "below_conduction_band_eV": 0.24}], "capture_of_a_carrier": {"charge_before": 1, "captures": "electron", "zero_phonon_line_eV": 4.66, "relaxation_energy_eV": 1.12, "mean_phonon_energy_meV": 99, "huang_rhys_factor": 11.4, "classical_barrier_to_nonradiative_capture_eV": 2.79, "emission_peak_if_radiative_eV": 3.54, "emission_width_at_300_K_eV": 0.8}}, "structure": {"cell": {"a": 4.759, "c": 12.995}, "sites": [["Al", "12c", 0, 0, 0.1481], ["O", "18e", 0.3064, 0, 0.25]], "relaxed_in": "r²SCAN", "starting_structure": "a measured one from the Crystallography Open Database"}, "ground_state": {"method": "r²SCAN", "program": "our DFT code", "energy_above_hull_meV_per_atom": 0, "magnetic_order": "none"}, "notes_on_the_results": {"notes": ["VASP then relaxed the perfect cell and seven of the defect's structures in HSE06, on the same lattice. The perfect cell's atoms hardly moved. The valence-band top is the perfect cell's highest level, moved by r²SCAN's step from its k-point to the true top, and the gap of 8.1 eV is HSE06's by our DFT code.", "With r²SCAN, VASP also relaxed the states that are stable or nearly so in a larger supercell, of 190 atoms whose images lie 12.7 Å apart, and corrected them likewise. That changed their energies by −0.03 eV at +3, −0.01 eV at +2, −0.01 eV at +1, −0.04 eV at 0, −0.09 eV at −1, −0.20 eV at −2 and −0.01 eV at −3. HSE06 wasn't run in that cell, and its energies at those charges are given the same changes. A still larger cell might move a level by up to as much again, either way.", "As the Fermi level rises through the gap, the defect's charge goes from +3 to +2, then +1, then 0, then −1, then −2. (+3/+2) lies 1.43 eV above the valence-band top and 6.66 eV below the conduction-band bottom. (+2/+1) lies 2.25 eV above the valence-band top and 5.84 eV below the conduction-band bottom. (+1/0) lies 3.43 eV above the valence-band top and 4.66 eV below the conduction-band bottom. (0/−1) lies 6.70 eV above the valence-band top and 1.39 eV below the conduction-band bottom. (−1/−2) lies 7.85 eV above the valence-band top and 0.24 eV below the conduction-band bottom.", "Counting from the valence-band top, the study from r²SCAN's energies, in the same gap, has (+3/+2) at 1.75 eV; (+2/+1) at 2.49 eV; (+1/0) at 3.62 eV; (0/−1) at 6.89 eV; (−1/−2) at 7.96 eV.", "At a charge of +3, it has 6 O at 1.80 to 1.99 Å, where Al had 6 O at 1.86 to 1.97 Å. At a charge of +2, with one unpaired electron and 85% of the atoms' spin on one Mo, it has 6 O at 1.81 to 2.02 Å, where Al had 6 O at 1.86 to 1.97 Å. At a charge of +1, with two unpaired electrons and 91% of the atoms' spin on one Mo, it has 6 O at 1.94 to 2.04 Å, where Al had 6 O at 1.86 to 1.97 Å. At a charge of 0, with three unpaired electrons and 93% of the atoms' spin on one Mo, it has 6 O at 2.03 to 2.08 Å, where Al had 6 O at 1.86 to 1.97 Å. At a charge of −1, with two unpaired electrons and 94% of the atoms' spin on one Mo, it has 6 O at 2.09 to 2.12 Å and 1 Al at 2.52 Å, where Al had 6 O at 1.86 to 1.97 Å and 1 Al at 2.65 Å.", "At a charge of −3 it can rearrange, but the best such structure that was found misses being stable by 0.18 eV where it comes nearest: it has 6 O at 2.09 to 2.25 Å and 1 Al at 2.47 Å, where Al had 6 O at 1.86 to 1.97 Å and 1 Al at 2.65 Å, and lies 0.4 Å off the site.", "The defect's own relaxation in HSE06 gained 0.04 eV at +3, 0.03 eV at +2, 0.03 eV at +1, 0.03 eV at 0, 0.03 eV at −1, 0.03 eV at −2 and 0.02 eV at −3.", "At a charge of +1 the defect can capture an electron from the conduction-band bottom, which frees 4.66 eV. The atoms then move, by 0.8 amu^½ Å in mass-weighted distance, and give 1.12 eV to phonons, so the emission peaks at 3.54 eV. Of that relaxation, 0.51 eV is the correction for the cell's size, mostly for the ions' polarisation beyond it. The motion and its forces are only those within the cell. By the forces that set off that motion, the phonons' mean energy is 99 meV, and so the Huang–Rhys factor is 11. That makes the band 0.78 eV wide at half its height in the cold, and 0.80 eV at 300 K. The two states' parabolas cross 2.8 eV up, which is the classical barrier to capture without light. Any error in HSE06's gap passes into these energies. Stiff modes rule the phonons' mean energy, so the Huang–Rhys factor is a lower bound. This isn't the light of a transition within Mo's own d or f shells, which wasn't calculated. In our one test, HSE06 put the emission of C in GaN 0.6 eV too low.", "Where Mo has a partly filled d or f shell, its levels are less sure, since its starting structures and spins come from semilocal functionals, and a hybrid too can misplace such a shell. That near the conduction-band bottom, and at so high a charge, (−1/−2) may not lie in the gap at all, given the error of the correction for the cell's size.", "HSE06 often makes so wide a gap too narrow, by a few tenths of an eV or, in the widest, by over 2 eV, so levels may lie further from one edge or both than is given, and one just inside the true gap may be missed.", "The functionals r²SCAN and HSE06 agree that this defect can turn positive (a donor level) or negative (an acceptor level), and that it is stable at a charge of +3, +2, +1, 0, −1 and −2. A level counts here however deep it is, and needn't dope the crystal. Of the levels that can be compared, (+3/+2) differs most: r²SCAN and HSE06 put it 22% and 18% of the way up their gaps, and differ by 4% of the gap. These results aren't independent: the hybrid starts from r²SCAN's structures and spins and tries no other charge, and r²SCAN takes HSE06's band edges. The defect wasn't calculated in DD-RSH-CAM.", "Across a series of dopants on Al's site in this crystal, r²SCAN, HSE06 and DD-RSH-CAM agree on the trend of the levels that all three give as values. Among 5 dopants, 13 pairs of those levels have the same charges and lie at least 5% of the gap apart in some functional, and all three put 13 of these pairs in the same order. That leaves out any level that one of them doesn't settle, on which they may agree less. On whether a dopant can turn positive, negative, both or neither anywhere in the gap, they agree for 6 of the 6 whose stable charges all three give."]}, "run_times": {"this_property": ["Our DFT code, r²SCAN single point (10 atoms, 100 k-points): 6 s on 4 vCPUs (Intel Xeon).", "Our DFT code, HSE06 single point with band energies (10 atoms, 4×4×4 k-mesh, bands at 1 k-point): 9 s on 16 vCPUs (AMD EPYC).", "Our DFT code, r²SCAN single point with band energies (10 atoms, 6×6×6 k-mesh, bands at 4 k-points): 5 s on 4 vCPUs (Intel Xeon).", "Our DFT code, r²SCAN DFPT Γ-point phonons, permittivity and Born charges with their ground state (10 atoms, 100 k-points, further k-points of its own for the field's response): 9 s on 16 vCPUs (AMD EPYC).", "pydefect, finite-size charge corrections, 50 runs: 1 to 4 s each on 4 vCPUs (AMD EPYC), summing to 2.2 min.", "Its runs, timed or not, include those on the perfect crystal, and the semilocal search for the defect's structures."]}}